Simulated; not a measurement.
{"formula": "Ca5Ga3", "space_group": "I4/mcm", "property": "surface energy and work function", "of": {"face": "(1 0 1)", "termination": "half a plane of Ca, with Ca at 0.25 Å and Ga at 0.76 Å beneath it as cut"}, "method": {"name": "r²SCAN on a slab", "program": "dft", "known_error": "In our r²SCAN tests on four faces of Fe and Ni, work functions were 0.25 to 1.0 eV too low, and Fe's mean surface energy matched measurement; other magnets' are untested."}, "notes": ["The slab was started in the crystal's magnetic order, and no other was tried at the face.", "The surface stress is rough: in our test on one face of a metal, it went from 0.8 to 1.9 N/m with the mesh and the thickness.", "The cut leaves half of one plane on each side, and a face that ends in a whole plane can have very different values.", "The cut breaks 16.5 Ca–Ga (3.17 to 3.72 Å), 12.0 Ca–Ca (3.55 to 4.00 Å) and 1.5 Ga–Ga (2.44 Å) bonds per nm², for the two new faces together.", "The slab is bare and stoichiometric. A learned potential (PET-OMat) chose its cut and starting positions, from which r²SCAN relaxed it, with its middle held. A reconstruction may have been missed, and no other thickness was tried."], "caution": "The crystal's structure or ground state is in some doubt; see the notes after the results.", "structure": {"cell": {"a": 7.914, "c": 14.886}, "sites": [["Ca", "4c", 0, 0, 0], ["Ca", "16l", 0.1789, 0.6789, 0.1436], ["Ga", "4a", 0, 0, 0.25], ["Ga", "8h", 0.391, 0.891, 0]], "relaxed_in": "r²SCAN", "starting_structure": "a calculated one from the Materials Project", "slab": {"atoms": 64, "thickness_A": 14.0, "surface_cell": {"a": 9.31, "b": 14.56, "gamma": 100.2}}}, "values": {"surface_energy_J_per_m2": 0.82, "work_function_eV": 2.76, "tensile_surface_stress_averaged_over_directions_N_per_m": 0.5, "outer_atoms_move_out_from_slab_middle_A": {"Ca": -0.18}}, "ground_state": {"method": "r²SCAN", "program": "dft", "energy_above_hull_meV_per_atom": 6, "magnetic_order": "ferromagnetic", "kind_of_order_is_decided_in_this_method": false}, "notes_on_the_results": {"notes": ["Another cut of this face gives 0.78 J/m², as the mean of its two sides.", "Another cut of this face gives 0.79 J/m², as the mean of its two sides.", "The remaining notes are on the crystal's structure and ground state.", "The magnetic order is undecided, since the lowest states are too close to rank with confidence. DFT often gives a metal weak moments that the real one lacks, so this one's may not be real."]}, "run_times": {"this_property": ["The learned potential PET-OMat, first guess at the structure, which DFT may not use (16 atoms): 9 s on 4 vCPUs (Intel Xeon).", "The learned potential PET-OMat, screening and relaxations of candidate slabs, 3 runs (at most 96 atoms): from 58 s (1 face) to 4.8 min (14 faces) on 16 vCPUs, summing to 7.1 min.", "r²SCAN relaxation in a fixed cell, 8 runs (spin-polarised, cell with vacuum): from 76 s (32 atoms, 25 k-points, 5 steps) to 12 min (64 atoms, 12 k-points, 5 steps) on 16 vCPUs (AMD EPYC), summing to 50 min.", "r²SCAN single point, 13 runs (spin-polarised): from 73 s (16 atoms, 432 k-points) to 15 min (64 atoms, 24 k-points, cell with vacuum) on 16 vCPUs (AMD EPYC), summing to 75 min.", "Together these used 35 vCPU-hours.", "These runs were for 8 cuts of its faces together."]}}